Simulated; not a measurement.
{"formula": "Mg3ZnO4", "space_group": "Pm-3m", "property": "relaxed structure and formation energy", "method": {"name": "r²SCAN", "program": "dft", "known_error": "On oxides and halides in our tests, it missed measured formation enthalpies by 0.07 eV per atom and volumes by 1% on average. Its competing phases and elements may have used any of our builds. Put on one zero, their energies agreed within 0.13 meV per atom in nine of ten, but about one magnetic run in fifty ended in another state."}, "notes": ["A learned potential took the relaxation's first steps, and DFT finished it. No distortion of lower symmetry was looked for, except any that an order of spins or orbitals brings, so the crystal may be unstable against one.", "The hull is built from a list of measured and predicted phases of these elements, in the same method. Most of those were relaxed by a learned potential and then loosely by DFT, which in a few left the potential's cell as it was.", "A label such as O1 counts that element's sites, in the structure's order.", "The formation energy is relative to hcp Mg, hcp Zn and O₂ molecules.", "The relaxed crystal is itself among the listed phases, one from the Materials Project.", "The gap in r²SCAN is typically 20 to 30% too narrow, by our tests."], "structure": {"cell": {"a": 4.223}, "sites": [["Mg", "3c", 0, 0.5, 0.5], ["Zn", "1a", 0, 0, 0], ["O", "1b", 0.5, 0.5, 0.5], ["O", "3d", 0.5, 0, 0]], "relaxed_in": "r²SCAN", "before_relaxation": {"source": "a calculated one from the Materials Project", "space_group": "Pm-3m", "cell": {"a": 4.28}, "sites": [["Mg", "3c", 0, 0.5, 0.5], ["Zn", "1a", 0, 0, 0], ["O", "1b", 0.5, 0.5, 0.5], ["O", "3d", 0.5, 0, 0]]}}, "values": {"formation_energy_eV_per_atom": -2.616, "energy_above_hull_meV_per_atom": 22, "cohesive_energy_eV_per_atom": 4.86, "band_gap_eV": 3.05, "gap_is_direct": false, "least_direct_gap_eV": 4.29, "density_g_per_cm3": 4.46, "volume_Å3_per_atom": 9.41, "magnetic_order": "none", "dimensions_of_bonding": 3, "is_polar": false, "nearest_neighbours_Å": {"Mg–O": 2.11, "Zn–O": 2.11}, "neighbours": {"Mg": "6 O at 2.11 Å [MgO₆ octahedron]", "Zn": "6 O at 2.11 Å [ZnO₆ octahedron]", "O1": "6 Mg at 2.11 Å", "O2": "4 Mg at 2.11 Å and 2 Zn at 2.11 Å"}, "shortest_distances_of_other_pairs_Å": {"Mg–Mg": 2.99, "Mg–Zn": 2.99}, "lowest_mixture_of_other_formulas": [{"formula": "MgO", "space_group": "Fm-3m", "share_of_atoms": 0.75, "formation_energy_eV_per_atom": -2.973, "structure_is_from": "the Materials Project"}, {"formula": "ZnO", "space_group": "P6_3mc", "share_of_atoms": 0.25, "formation_energy_eV_per_atom": -1.636, "structure_is_from": "the Materials Project"}], "energy_above_that_mixture_meV_per_atom": 22}, "notes_on_the_results": {"notes": ["Through its 6 O, Mg shares edges with 8 Mg and 4 Zn, and corners with 6 Mg (Mg–O–Mg 180°). Through its 6 O, Zn shares edges with 12 Mg, and corners with 6 Zn (Zn–O–Zn 180°).", "Another structure of this formula, one from the Materials Project in space group Cmmm, lies 1 meV per atom above the crystal, which counts as a tie, and has nearly the same volume.", "No moments survive from a start with parallel spins.", "The band gap is indirect, from M to Γ. The least direct gap lies at Γ."]}, "run_times": {"relaxation_and_ground_state": ["r²SCAN single point, 2 runs (8 atoms): 4 s (128 k-points, spin-polarised) and 5 s (500 k-points) on 4 vCPUs (Intel Xeon 6975P-C).", "r²SCAN relaxation (8 atoms, 128 k-points, 5 steps): 11 s on 4 vCPUs (AMD EPYC).", "r²SCAN single point with band energies, 2 runs (8 atoms, 128 k-points): 3 s (bands at 12 k-points) and 6 s (bands at 48 k-points) on 4 vCPUs.", "Together these used 1.9 vCPU-minutes."]}}